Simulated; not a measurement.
{"formula": "Ta2O3(TeO3)2", "space_group": "P2_1/c", "property": "point defect", "of": {"defect": "V on Ta's site", "site": ["Ta", "4e", 0.3671, 0.0042, 0.5986]}, "method": {"name": "r²SCAN supercell at one k-point, searched from several starting structures in PBEsol, relaxed in VASP, given its energies by single points in our DFT code, corrected for its size, and set against HSE06's band edges", "program": "VASP 6.6.1 for the supercells' structures, with our DFT code for their energies, our DFT code for the band edges and the permittivity, and pydefect 0.10.1 for the correction", "known_error": "Twenty-nine levels of Ti to Cu, nearly all in tetrahedral semiconductors, were 0.2 eV from measured ones on average, but both in gaps of over 3.5 eV were 0.8 too high, and localised holes were up to 0.8 eV too deep; formation energies were 0.5 eV off for Schottky and Frenkel pairs, nearly all in halides, and a like calculation of neutral oxygen vacancies was 0.8 eV off. All those tests but the oxygen vacancies' had VASP's energies for the supercells, and not our DFT code's. The cells weren't relaxed again in our DFT code, which would usually change the energies only slightly. A capture's relaxation and emission peak are more sensitive to that."}, "notes": ["The remaining notes are on the crystal's structure and ground state.", "In a wide-gap oxide of Ti, V, Nb, Ta, Mo or W, the gap in r²SCAN is typically 0 to 15% below the measured edge of absorption, by our tests."], "caution": "Some of these results are doubtful; see the notes after them.", "structure": {"cell": {"a": 7.155, "b": 7.557, "c": 14.731, "beta": 102.78}, "sites": [["Ta", "4e", 0.0538, 0.2011, 0.9329], ["Ta", "4e", 0.3671, 0.0042, 0.5986], ["Te", "4e", 0.1292, 0.6367, 0.8162], ["Te", "4e", 0.461, 0.064, 0.8338], ["O", "2a", 0, 0, 0], ["O", "2d", 0.5, 0, 0.5], ["O", "4e", 0.0946, 0.5923, 0.6886], ["O", "4e", 0.1142, 0.0977, 0.3531], ["O", "4e", 0.1751, 0.6705, 0.0526], ["O", "4e", 0.2076, 0.196, 0.5439], ["O", "4e", 0.2771, 0.0487, 0.7202], ["O", "4e", 0.2845, 0.065, 0.9104], ["O", "4e", 0.3986, 0.657, 0.8327], ["O", "4e", 0.4803, 0.1914, 0.3284]], "relaxed_in": "r²SCAN", "starting_structure": "a measured one from the Crystallography Open Database"}, "values": {"host_band_gap_eV": 4.67, "stable_charges": null, "transition_levels": [{"charges": "+3/+2", "above_valence_band_eV": null, "below_conduction_band_eV": null}, {"charges": "+2/+1", "above_valence_band_eV": null, "below_conduction_band_eV": null}, {"charges": "+1/0", "above_valence_band_eV": null, "below_conduction_band_eV": null}, {"charges": "0/-1", "above_valence_band_eV": 2.85, "below_conduction_band_eV": 1.82}, {"charges": "-1/-2", "above_valence_band_eV": 3.38, "below_conduction_band_eV": 1.29}, {"charges": "-2/-4", "above_valence_band_eV": 4.38, "below_conduction_band_eV": 0.29}], "formation_energy_with_fermi_level_at_valence_band_top_eV": {"+3": null, "+2": null, "+1": -0.31, "0": 0.67, "-1": 3.52, "-2": 6.91, "-3": 11.46, "-4": 15.66}, "formation_energy_with_fermi_level_in_mid_gap_eV": 0.67, "growth_for_these_energies": {"favours_the_defect": "most", "chemical_potentials_from_elements_at_0_K_eV": {"V": -4.9, "Ta": -6.95}, "in_equilibrium_with": ["solid Ta₂Te₄O₁₃ (structure by analogy)", "solid TaVO₅ from the Materials Project"]}, "unpaired_electrons": {"+3": null, "+2": null, "+1": 1, "0": 0, "-1": 1, "-2": 2, "-4": 2}, "capture_of_a_carrier": {"charge_before": -1, "captures": "hole", "zero_phonon_line_eV": 2.85, "relaxation_energy_eV": 0.81, "mean_phonon_energy_meV": 89, "huang_rhys_factor": 9.1, "classical_barrier_to_nonradiative_capture_eV": 1.28, "emission_peak_if_radiative_eV": 2.04, "emission_width_at_300_K_eV": 0.65}}, "ground_state": {"method": "r²SCAN", "program": "our DFT code", "energy_above_hull_meV_per_atom": 0, "magnetic_order": "none"}, "notes_on_the_results": {"notes": ["Charges from +4 to −4 were calculated, in a supercell of 104 atoms whose images lie 10.4 Å apart. There, at one mean-value k-point, away from Γ, VASP relaxed 48 defect structures with PBEsol, and then, with r²SCAN, the best at each charge that the defect held. A relaxation stops, often at its first step in the second functional, once it is predicted to gain under 4 meV more in the first or 8 meV in the second, and that gain is counted. One that runs out of steps may have up to 50 meV left. The size correction (after Kumagai and Oba) uses a static permittivity of 20 to 27 by axis. Of two sites it is on the one that is lowest at a charge of 0, by 0.34 eV in PBEsol. Its other charges were started only there, and on another site its levels may differ.", "Aligned by the mean electrostatic potential, HSE06's valence-band top lies 0.61 eV below r²SCAN's, and its conduction-band bottom 0.32 eV above r²SCAN's, whose gap is 3.74 eV with the supercell's settings. These values leave out spin–orbit coupling, which narrows the ground state's gap by 0.10 eV. Unless it is said below, a deep level stays put while those edges move, so its depth changes by that edge's shift.", "The formation energies and levels are from single points in our DFT code with r²SCAN, at the same k-point, on the structures that VASP relaxed: the perfect cell's and the defect's at charges of +3, +2, +1, 0, −1, −2, −3 and −4, and also as the trapped hole distorts it. The elements' energies are our DFT code's too, as the chemical potentials are. The structures, the spins, the orbitals that decide which states count and the relaxation that follows a capture are VASP's. So are r²SCAN's own gap and band edges above, and the energy by which the perfect crystal traps a carrier, which therefore compares only roughly with the energies here. Any other structure's energy is VASP's, plus the two codes' difference at the nearest of those charges.", "At the level (+1/0) the hole is localised on a single O (one with 1 Te and 1 V neighbours). Its energy is taken from the orbital that it empties, in the distorted cell with that orbital filled, since r²SCAN would spread it out, and moves with the valence-band top from r²SCAN to HSE06. The level (−2/−4) takes more than one electron at once (negative U), and there the charge −3 lies 0.18 eV higher.", "At a charge of 0, it has 6 O at 1.73 to 2.22 Å, where Ta had 6 O at 1.90 to 2.10 Å. At a charge of −1, with one unpaired electron and 85% of the atoms' spin on one V, it has 6 O at 1.76 to 2.21 Å, where Ta had 6 O at 1.90 to 2.10 Å. At a charge of −2, with two unpaired electrons and 87% of the atoms' spin on one V, it has 6 O at 1.90 to 2.10 Å, where Ta had 6 O at 1.90 to 2.10 Å. At a charge of +3, with one unpaired electron and 86% of the atoms' spin on two O, it has 5 O at 1.67 to 2.06 Å, where Ta had 6 O at 1.90 to 2.10 Å (of which 1 O is now 2.15 Å away), and lies 0.6 Å off the site, and 2 O atoms have moved 0.7 to 0.8 Å off their sites, and two O have formed a bond of 1.34 Å. At a charge of −4, with two unpaired electrons and 86% of the atoms' spin on one V, it has 6 O at 1.90 to 2.15 Å, where Ta had 6 O at 1.90 to 2.10 Å, and one O atom has moved 0.9 Å away from the defect's site. At a charge of +1 the defect has the localised hole. 67% of its orbital is on one O, with 9% on another O nearby. The first O's bond to Te, of 1.86 Å, lengthens by 0.05 Å, and its bond to V, of 1.95 Å, lengthens by 0.29 Å.", "At a charge of −1 the defect can capture a hole from the valence-band top, which frees 2.85 eV. The atoms then move, by 2.0 amu^½ Å in mass-weighted distance, and give 0.81 eV to phonons, so the emission peaks at 2.04 eV. Of that relaxation, 0.28 eV is the correction for the cell's size, mostly for the ions' polarisation beyond it. The motion and its forces are only those within the cell. By the forces that set off that motion, the phonons' mean energy is 89 meV, and so the Huang–Rhys factor is 9.1. That makes the band 0.63 eV wide at half its height in the cold, and 0.65 eV at 300 K. The two states' parabolas cross 1.3 eV up, which is the classical barrier to capture without light. Any error in HSE06's gap passes into these energies. Stiff modes rule the phonons' mean energy, so the Huang–Rhys factor is a lower bound. This isn't the light of a transition within V's own d or f shells, which wasn't calculated. The hole is taken from its band's edge, though by this method it first traps itself in this crystal, by 0.71 eV, which would lower the zero-phonon line by as much. In our tests in GaN, this method's emission peaks were 0.15 to 0.9 eV too low.", "Where V has a partly filled d or f shell, its levels are less sure, since r²SCAN misplaces such a shell. That near the conduction-band bottom, and at so high a charge, (−2/−4) may not lie in the gap at all, given the error of the correction for the cell's size.", "The closed shell at a charge of +2 came out unstable beside a stable open one, from whose structure it wasn't started. So a lower form or spin of it may have been missed, and its energy and levels aren't settled. By this method a hole also traps itself in the perfect crystal, by 0.71 eV, so no more than the rest of its depth binds it to the defect.", "O₂ is taken as no richer than at 1000 K and 1 bar, and all else is at 0 K. With the Fermi level near enough to the valence-band top, or less than 1.22 eV below the conduction-band bottom, its energy is below zero, so it would form until it had pushed the Fermi level back.", "The level (−2/−4) lies inside r²SCAN's own conduction band, and would leave the gap if it moved with that edge to HSE06's. By this method, the last electron at a charge of −4 is bound hardly more deeply, if at all, than one that traps itself in the perfect crystal, which gains 0.43 eV with its self-interaction avoided. So it may belong or pass to the host, and that charge may not be stable. Its structure at a charge of +2 isn't described here, and may differ by bonds that are broken or made. An electron that might trap itself beside it wasn't sought. Only the nearest neighbours are listed, so longer bonds may be left out. In such a compound of Ta, HSE06's gap may be too wide as well as too narrow, and the levels' depths err with it. The edges' error also passes into the formation energies of charged states, and of those with a shallow or localised carrier.", "With two or more holes, this defect may have a lower structure than the search found, since the atoms around it can then bond or move in more ways than were tried. So the values that this is likeliest to change aren't given, and the others are for the structures that were found."]}, "run_times": {"this_property": ["Our DFT code, r²SCAN single point (52 atoms, 18 k-points): 15 s on 16 vCPUs (Intel Xeon).", "Our DFT code, HSE06 single point with band energies (52 atoms, 8 k-points, bands at 2 k-points): 2.1 min on 32 vCPUs (AMD EPYC).", "Our DFT code, r²SCAN single point with band energies (52 atoms, 24 k-points, bands at 4 k-points): 11 s on 16 vCPUs (AMD EPYC).", "Our DFT code, r²SCAN DFPT Γ-point phonons, permittivity and Born charges with their ground state (52 atoms, 18 k-points, further k-points of its own for the field's response): 2.8 min on 16 vCPUs (AMD EPYC).", "pydefect, finite-size charge corrections, 61 runs: 1 to 8 s each on 4 vCPUs (AMD EPYC), summing to 2.6 min.", "Our DFT code, r²SCAN single point, 10 runs (104 atoms, 1 k-point): from 70 s to 6.2 min (spin-polarised, charged cell) on 4 vCPUs (Intel Xeon), summing to 26 min.", "Our DFT code, r²SCAN single point with band energies (52 atoms, 24 k-points, bands at 12 k-points): 2.9 min on 4 vCPUs (Intel Xeon).", "Its runs, timed or not, include those on the perfect crystal, and any on an element, but not those behind its hull of competing phases."]}}